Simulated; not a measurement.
{"formula": "Na2ErSbS4", "space_group": "P2/m", "property": "refractive index and optical absorption", "method": {"name": "r²SCAN by independent particles, moved to HSE06's gap, without excitons, local fields, phonons or spin–orbit coupling", "program": "our DFT code", "known_error": "We have no test with 4f electrons held in the core, and in our tests on 54 other crystals with direct gaps over 1.2 eV, it missed the refractive index measured below the gap by 3% on average."}, "notes": ["If p, d or f levels of Sb form a band edge, spin–orbit coupling mixes them, which can shrink the spread between polarisations. The 4f electrons of Er are held in the core, so every transition from or to them is missing, and the real crystal can absorb light below these onsets.", "The onsets share the error of HSE06's gap. In our tests on six semiconductors with 4f electrons in the core, HSE06's gap was narrower than the measured one, mostly an edge of absorption, by 0.35 eV on average and by up to 0.6.", "Coordinates of k are in the reciprocal axes of the conventional cell.", "The remaining notes are on the crystal's structure and ground state.", "Er is calculated as trivalent, with its 4f electrons held in the core, so their moment and levels are left out. Its PAW file is pslibrary's, regenerated with an added f projector that was set by agreement with VASP.", "The gap in r²SCAN is typically 20 to 30% too narrow, by our tests.", "The ground state's values with spin–orbit coupling are our DFT code's without it, plus the changes that VASP finds in r²SCAN, since our DFT code can't add it with our PAW files that hold 4f electrons in the core."], "values": {"refractive_index_at_long_wavelengths": 2.64, "electronic_permittivity": 6.97, "refractive_index_at_589_nm": 2.93, "refractive_index_at_589_nm_by_polarisation": {"nearly perpendicular to the ab plane": 2.67, "along b": 3.02, "at 5° from a": 3.08}, "birefringence_at_long_wavelengths": 0.265, "birefringence_at_589_nm": 0.413, "abbe_number": null, "onset_of_direct_absorption_at_1_per_μm_eV": 2.37, "onset_above_band_gap_eV": 0.27, "onset_of_direct_absorption_at_10_per_μm_eV": 3.04, "direct_absorption_at_589_nm_per_μm": 0, "efficiency_of_an_ideal_solar_cell_0.5_μm_thick_by_direct_absorption_percent": 12.7}, "structure": {"cell": {"a": 6.888, "b": 3.945, "c": 6.998, "beta": 108.94}, "sites": [["Na", "1a", 0, 0, 0], ["Na", "1e", 0.5, 0.5, 0], ["Er", "1f", 0, 0.5, 0.5], ["Sb", "1g", 0.5, 0, 0.5], ["S", "2m", 0.2394, 0, 0.7264], ["S", "2n", 0.2519, 0.5, 0.2701]], "relaxed_in": "r²SCAN", "starting_structure": "a calculated one from the Alexandria database"}, "ground_state": {"method": "r²SCAN", "program": "our DFT code", "energy_above_hull_meV_per_atom": 29, "magnetic_order_without_4f_moments": "none"}, "notes_on_the_results": {"notes": ["Every transition is moved up by 0.33 eV, which makes the least direct gap 2.28 eV, as in HSE06. The band gap in HSE06 is 2.11 eV, and without phonons nothing is absorbed between the two.", "The transition across r²SCAN's least direct gap, at the zone-boundary point k = (0.5, 0, 0), is allowed: its Kane energy 2|p|²/m is 1.46 eV, as a mean over polarisations.", "Some polarisation reaches 1 per μm at 2.29 eV, and at 2.96 eV all of them do, a spread of 0.67 eV. The first polarisation lies nearly perpendicular to the bc plane and the last along b, 90° apart.", "Up to 9 eV, the mean ε₂, smoothed by 0.1 eV, has peaks of 9.3 at 3.5 eV, 11 at 4.1 eV, 10 at 5.1 eV and 5.5 at 7.7 eV.", "The mean index rises by 0.2938 from 656 to 486 nm, for an Abbe number of 6.6, which doesn't count, since the crystal absorbs at or near those wavelengths.", "Sunlight (AM1.5G) offers 12.4 mA/cm² above the band gap of 2.11 eV, of which a film 500 nm thick on a mirror, with no reflection at its front, absorbs 7.7 by direct transitions. With only the radiative loss of a perfect absorber with that gap, a film's efficiency would be 12.7%."]}, "run_times": {"this_property": ["Our DFT code, HSE06 single point with band energies (8 atoms, 54 k-points, bands at 9 k-points): 58 s on 16 vCPUs (AMD EPYC).", "Our DFT code, r²SCAN single point with independent-particle optics (8 atoms, 96 k-points, 24-point k-mesh for the optics, 74 bands, k·p interpolation between the k-points): 42 s on 4 vCPUs (AMD EPYC).", "Our DFT code, r²SCAN single point with independent-particle optics (8 atoms, 96 k-points, 1 k-point for the optics, 19 empty bands): 12 s on 4 vCPUs (AMD EPYC).", "Together these used 19 vCPU-minutes."]}}